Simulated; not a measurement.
{"material": "P6/mmm YCu₅(10-10) on Pm-3m BaMoO₃(100)", "family": "joints between two conductors", "design": {"substrate": "BaMoO3", "film": "YCu5", "fit": 1}, "method": "One abrupt interface between two stoichiometric slabs in vacuum, at 0 K, with the film strained to the substrate. Each crystal was relaxed beforehand in r²SCAN+rVV10 in VASP. The learned potential PET-MAD ranked its faces and endings, and with D3 chose the arrangement, and but for a ferromagnet set the film's thinning and inner displacements and each slab's far face, which DFT holds as they are. r²SCAN+rVV10 in our DFT code (PAW, 480 eV, dipole correction) relaxed up to 6 Å on each side of the interface, and the same atoms of each slab alone, for up to three pairs of endings. The values are those of the pair with the highest work of separation less what its two cuts cost in the potential.", "check_against_measurements": {"summary": "The works were compared with published values for 30 pairs. The 6 pairs of solid elements, whose values rest on estimated surface energies, were 0.27 J/m² off (root mean square), but the 24 of a metal on a carbide, nitride or boride, mostly measured as liquid drops and then raised by 28% (the median by which the solid metals' calculated surface energies exceed their liquids' measured surface tensions), were 1.3 J/m² too high on average, and their differences hardly beat predicting none (1.15 against 1.26 J/m²). The work functions of 41 faces, nearly all of elements, were 0.31 eV off, and 0.11 eV too low on average. Works between other compounds, and the distance, are unchecked. About a fifth of the library was added after this comparison: most of its magnets, ordered alloys and semimetals, every crystal of over 24 atoms, and those with Pr, Nd or a noble gas.", "properties": {"work of separation": {"bar": "missed, with an error in a change of 1.18 J/m², against a bar of 0.45 and 1.44 for predicting no change", "least_change_taken_as_resolved": "1.45 J/m²"}, "contact potential": {"bar": "missed, with an error in a change of 0.41 eV, against a bar of 0.30 and 0.82 for predicting no change", "least_change_taken_as_resolved": "0.45 eV"}}}, "known_limit": "Where a line on other endings gives only their values, their warnings weren't printed. Such an ending may have a field, charge in its bands, next to no gap or rearranged atoms, as about half of those in a test of junctions did.", "warnings": ["Nothing tests whether the two crystals would react, or whether this interface could be grown. Other faces, endings or oxygen contents can give very different values."], "substrate": {"formula": "BaMoO3", "space_group": "Pm-3m", "lattice_lengths_A": [4.03, 4.03, 4.03], "face": "(100)", "cells_in_the_ending": 1, "outer_planes_before_relaxing": "MoO₂, BaO at 2.0 Å", "bare_work_function_eV": 3.23}, "film": {"formula": "YCu5", "space_group": "P6/mmm", "lattice_lengths_A": [4.995, 4.995, 4.01], "face": "(10-10)", "cells_in_the_ending": 1, "outer_planes_before_relaxing": "YCu, Cu at 1.4 Å, Cu₂ at 2.2 Å, Cu at 2.9 Å", "bare_work_function_eV": 3.4}, "fit": "4 cells of YCu₅(10-10) on 5 of BaMoO₃(100), with [0001] along [010], in 81.2 Å² and 147 atoms; the film is strained by +0.9% and +0.5% in the plane and −0.5% along its normal", "values": {"work_of_separation_J_per_m2": 2.73, "shortest_distance_across_A": 1.95, "contact_potential_eV": 0.17}, "standard_errors": {}, "definitions": {"work_of_separation_J_per_m2": "The energy to part the interface into two relaxed slabs, with the film still strained.", "shortest_distance_across_A": "The shortest distance between an atom of the substrate and one of the film.", "contact_potential_eV": "The film's work function less the substrate's, on the bare faces that join."}, "search": ["the learned potential PET-MAD, with D3's dispersion, relaxed 32 placings of 4 pairs of endings, and has a work of separation of 2.96 J/m² for this one", "BaMoO₃ ends, before relaxing and in one cell of its face, in MoO₂, BaO at 2.0 Å", "YCu₅ ends, before relaxing and in one cell of its face, in YCu, Cu at 1.4 Å, Cu₂ at 2.2 Å, Cu at 2.9 Å"], "other_endings": ["in the same DFT with YCu₅ ending in Cu, Cu₂ at 0.7 Å, Cu at 1.4 Å, YCu at 2.9 Å, which ranks 1.00 J/m² behind: contact potential +1.12 eV and work of separation 1.74 J/m²"], "bonding": "shortest distance across 1.95 Å (Cu–O, the film's atom first); contacts within 1.17 times their covalent radii and 0.7 Å of both atoms' shortest: Cu–O 2.5 per nm² at 1.95–1.96 Å, Y–O 16.0 per nm² at 2.32–2.76 Å, Cu–Mo 3.7 per nm² at 2.39–3.32 Å", "structure": {"cell_A": [[4.03, 0.0, 0.0], [0.0, 20.15, 0.0], [0.0, 0.0, 38.4]], "symbols": "Ba O Mo O O Ba O Mo O O Ba O Mo O O Ba O Mo O O Ba O Mo O O Ba O Mo O O Ba O Mo O O Ba O Mo O O Ba O Mo O O Ba O Mo O O Ba O Mo O O Ba O Mo O O Ba O Mo O O Ba O Mo O O Ba O Mo O O Cu Cu Cu Cu Y Cu Cu Cu Cu Cu Y Cu Cu Cu Cu Cu Y Cu Cu Cu Cu Cu Y Cu Cu Cu Cu Cu Y Cu Cu Cu Cu Cu Y Cu Cu Cu Cu Cu Y Cu Cu Cu Cu Cu Y Cu Cu Cu Cu Cu Y Cu Cu Cu Cu Cu Y Cu Cu Cu Cu Cu Y Cu Cu Cu Cu Cu Y Cu", "substrate_atoms": 75, "positions_from_the_learned_potential_A": [[0.0, 20.15, 7.55], [2.02, 2.01, 7.47], [2.01, 2.01, 9.48], [0.0, 2.01, 9.47], [2.02, 20.15, 9.46], [4.03, 20.15, 11.52], [2.02, 2.02, 11.52], [2.01, 2.02, 13.53], [0.0, 2.02, 13.53], [2.02, 0.0, 13.53], [4.03, 0.01, 15.6], [2.02, 2.01, 15.53], [2.02, 2.02, 17.64], [0.0, 2.02, 17.63], [2.02, 0.01, 17.59], [0.0, 4.03, 7.55], [2.02, 6.04, 7.47], [2.01, 6.04, 9.48], [0.0, 6.04, 9.47], [2.02, 4.03, 9.46], [4.03, 4.03, 11.52], [2.02, 6.05, 11.52], [2.02, 6.03, 13.52], [0.0, 6.04, 13.53], [2.02, 4.03, 13.54], [4.03, 4.02, 15.6], [2.02, 6.07, 15.58], [2.02, 5.98, 17.62], [0.0, 6.09, 17.61], [2.02, 4.03, 17.58], [0.0, 8.06, 7.55], [2.02, 10.07, 7.47], [2.01, 10.07, 9.48], [0.0, 10.07, 9.47], [2.02, 8.06, 9.46], [4.03, 8.06, 11.52], [2.02, 10.08, 11.52], [2.01, 10.07, 13.51], [0.0, 10.07, 13.52], [2.02, 8.05, 13.52], [4.03, 8.05, 15.49], [2.02, 10.05, 15.53], [2.02, 10.06, 17.63], [0.0, 10.06, 17.57], [2.02, 8.02, 17.69], [0.0, 12.09, 7.55], [2.02, 14.1, 7.47], [2.01, 14.1, 9.48], [0.0, 14.1, 9.47], [2.02, 12.09, 9.46], [4.03, 12.09, 11.52], [2.02, 14.11, 11.52], [2.01, 14.11, 13.51], [0.0, 14.11, 13.52], [2.02, 12.09, 13.52], [4.03, 12.09, 15.47], [2.02, 14.13, 15.53], [2.02, 14.12, 17.63], [0.0, 14.12, 17.57], [2.02, 12.09, 17.58], [0.0, 16.12, 7.55], [2.02, 18.13, 7.47], [2.01, 18.13, 9.48], [0.0, 18.13, 9.47], [2.02, 16.12, 9.46], [4.03, 16.12, 11.52], [2.02, 18.14, 11.52], [2.02, 18.15, 13.52], [0.0, 18.14, 13.53], [2.02, 16.13, 13.52], [4.03, 16.12, 15.49], [2.02, 18.11, 15.57], [2.02, 18.21, 17.61], [0.0, 18.09, 17.6], [2.02, 16.16, 17.69], [0.0, 17.12, 30.93], [2.02, 15.92, 30.24], [2.02, 13.3, 30.24], [0.0, 14.61, 29.76], [0.0, 17.13, 28.22], [2.02, 14.61, 28.2], [0.01, 14.61, 26.77], [2.02, 13.35, 26.07], [2.02, 15.87, 26.08], [0.01, 12.09, 25.35], [4.02, 14.68, 23.98], [2.02, 17.2, 23.83], [0.01, 17.12, 22.26], [2.02, 15.81, 21.83], [2.02, 13.34, 22.15], [0.01, 14.4, 21.28], [4.03, 16.32, 19.12], [2.02, 14.22, 20.05], [0.0, 12.09, 30.93], [2.02, 10.88, 30.24], [2.02, 8.26, 30.24], [0.0, 9.57, 29.76], [0.0, 12.09, 28.22], [2.02, 9.57, 28.2], [0.01, 9.57, 26.77], [2.02, 8.31, 26.07], [2.02, 10.83, 26.08], [0.01, 7.05, 25.35], [0.01, 9.49, 23.98], [2.02, 12.09, 24.1], [0.01, 12.09, 22.56], [2.02, 10.83, 22.17], [2.02, 8.37, 21.81], [0.01, 9.79, 21.28], [4.02, 12.1, 19.09], [2.02, 9.99, 20.05], [0.0, 7.05, 30.93], [2.02, 5.84, 30.24], [2.02, 3.22, 30.24], [0.0, 4.53, 29.76], [0.0, 7.05, 28.22], [2.02, 4.53, 28.2], [0.01, 4.53, 26.77], [2.02, 3.27, 26.07], [2.02, 5.79, 26.08], [0.01, 2.01, 25.35], [0.01, 4.6, 23.88], [2.02, 6.98, 23.83], [0.01, 7.05, 22.24], [2.02, 6.01, 21.17], [2.02, 3.37, 21.85], [0.01, 4.72, 20.98], [4.03, 7.88, 19.12], [2.02, 4.13, 19.56], [0.0, 2.01, 30.93], [2.02, 0.8, 30.24], [2.02, 18.33, 30.24], [0.0, 19.64, 29.76], [0.0, 2.01, 28.22], [2.02, 19.64, 28.2], [0.01, 19.64, 26.77], [2.02, 18.39, 26.07], [2.02, 0.75, 26.08], [0.01, 17.13, 25.35], [0.0, 19.58, 23.87], [2.02, 2.01, 23.95], [0.01, 2.02, 22.68], [2.02, 0.66, 21.85], [2.02, 18.18, 21.23], [0.01, 19.45, 20.98], [0.0, 2.01, 19.93], [2.02, 20.02, 19.57]], "relaxed_positions_A": [[0.0, 20.15, 7.55], [2.02, 2.01, 7.47], [2.01, 2.01, 9.48], [0.0, 2.01, 9.47], [2.02, 20.15, 9.46], [4.03, 20.15, 11.52], [2.02, 2.02, 11.52], [2.02, 2.01, 13.52], [0.0, 2.01, 13.52], [2.02, 0.0, 13.53], [4.03, 0.01, 15.63], [2.02, 2.01, 15.52], [2.02, 2.02, 17.69], [0.0, 2.01, 17.69], [2.02, -0.02, 17.62], [0.0, 4.03, 7.55], [2.02, 6.04, 7.47], [2.01, 6.04, 9.48], [0.0, 6.04, 9.47], [2.02, 4.03, 9.46], [4.03, 4.03, 11.52], [2.02, 6.05, 11.52], [2.02, 6.03, 13.51], [0.0, 6.03, 13.52], [2.02, 4.02, 13.53], [4.03, 4.02, 15.63], [2.02, 6.09, 15.52], [2.02, 6.01, 17.64], [0.0, 6.1, 17.62], [2.02, 4.05, 17.61], [0.0, 8.06, 7.55], [2.02, 10.07, 7.47], [2.01, 10.07, 9.48], [0.0, 10.07, 9.47], [2.02, 8.06, 9.46], [4.03, 8.06, 11.52], [2.02, 10.08, 11.52], [2.02, 10.07, 13.5], [0.0, 10.07, 13.5], [2.02, 8.06, 13.5], [4.03, 8.07, 15.51], [2.02, 10.07, 15.48], [2.02, 10.05, 17.7], [0.0, 10.07, 17.61], [2.02, 8.03, 17.67], [0.0, 12.09, 7.55], [2.02, 14.1, 7.47], [2.01, 14.1, 9.48], [0.0, 14.1, 9.47], [2.02, 12.09, 9.46], [4.03, 12.09, 11.52], [2.02, 14.11, 11.52], [2.02, 14.11, 13.5], [0.0, 14.1, 13.5], [2.02, 12.09, 13.51], [4.03, 12.09, 15.51], [2.02, 14.11, 15.48], [2.02, 14.13, 17.7], [0.0, 14.11, 17.61], [2.02, 12.09, 17.62], [0.0, 16.12, 7.55], [2.02, 18.13, 7.47], [2.01, 18.13, 9.48], [0.0, 18.13, 9.47], [2.02, 16.12, 9.46], [4.03, 16.12, 11.52], [2.02, 18.14, 11.52], [2.02, 18.15, 13.51], [0.0, 18.14, 13.52], [2.02, 16.12, 13.5], [4.03, 16.11, 15.51], [2.02, 18.09, 15.52], [2.02, 18.17, 17.63], [0.0, 18.08, 17.61], [2.02, 16.15, 17.67], [0.0, 17.12, 31.01], [2.02, 15.92, 30.32], [2.02, 13.3, 30.32], [0.0, 14.61, 29.84], [-0.0, 17.13, 28.3], [2.02, 14.61, 28.28], [0.01, 14.61, 26.85], [2.02, 13.35, 26.16], [2.02, 15.87, 26.16], [0.01, 12.09, 25.43], [4.03, 14.68, 24.04], [2.02, 17.2, 23.9], [0.0, 17.17, 22.3], [2.02, 15.82, 21.88], [2.02, 13.33, 22.2], [0.0, 14.38, 21.32], [4.03, 16.36, 19.21], [2.02, 14.23, 20.09], [0.0, 12.09, 31.01], [2.02, 10.88, 30.32], [2.02, 8.26, 30.32], [0.0, 9.57, 29.84], [-0.0, 12.09, 28.3], [2.02, 9.57, 28.28], [0.01, 9.57, 26.85], [2.02, 8.31, 26.16], [2.02, 10.83, 26.16], [0.01, 7.05, 25.43], [0.0, 9.5, 24.04], [2.02, 12.09, 24.16], [0.0, 12.09, 22.62], [2.02, 10.84, 22.21], [2.02, 8.35, 21.87], [0.0, 9.8, 21.32], [4.03, 12.09, 19.17], [2.02, 9.95, 20.09], [0.0, 7.05, 31.01], [2.02, 5.84, 30.32], [2.02, 3.22, 30.32], [0.0, 4.53, 29.84], [-0.0, 7.05, 28.3], [2.02, 4.53, 28.28], [0.01, 4.53, 26.85], [2.02, 3.27, 26.16], [2.02, 5.79, 26.16], [0.01, 2.01, 25.43], [0.0, 4.58, 23.99], [2.02, 6.98, 23.9], [0.0, 7.0, 22.29], [2.02, 6.09, 20.95], [2.02, 3.4, 21.88], [0.0, 4.73, 21.06], [4.03, 7.83, 19.2], [2.02, 4.1, 19.57], [0.0, 2.01, 31.01], [2.02, 0.8, 30.32], [2.02, 18.33, 30.32], [0.0, 19.64, 29.84], [-0.0, 2.02, 28.3], [2.02, 19.65, 28.28], [0.01, 19.65, 26.85], [2.02, 18.39, 26.16], [2.02, 0.75, 26.16], [0.01, 17.13, 25.43], [0.0, 19.6, 23.99], [2.02, 2.01, 24.01], [0.01, 2.01, 22.72], [2.02, 0.63, 21.89], [2.02, 18.1, 21.0], [0.0, 19.45, 21.06], [0.0, 2.01, 20.01], [2.02, 20.07, 19.57]], "largest_force_eV_per_A": 0.043}, "run_times": ["structure search with the learned potential PET-MAD and D3 (147 atoms): 307 s on 16 vCPUs (AMD EPYC).", "r²SCAN+rVV10 relaxation of a slab in our DFT code, 3 runs (75 to 147 atoms): 416 to 8,131 s each on 16 vCPUs (AMD EPYC, Intel Xeon).", "r²SCAN+rVV10 single point of a slab in our DFT code, 3 runs (75 to 147 atoms): 160 to 2,254 s each on 16 vCPUs (AMD EPYC).", "r²SCAN+rVV10 relaxation of a slab in our DFT code, 2 runs (72 atoms): 105 to 144 s each on 16 vCPUs (AMD EPYC, Intel Xeon).", "r²SCAN+rVV10 single point of a slab in our DFT code, 2 runs (72 atoms): 145 to 303 s each on 16 vCPUs (Intel Xeon)."]}